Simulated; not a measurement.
{"formula": "CuInGeSe4", "space_group": "I-4", "property": "dielectric response", "method": {"name": "r²SCAN perturbation theory for the field, and r²SCAN+rVV10 finite displacements for the vibrations, at 0 K", "program": "dft", "known_error": "In our tests against measurements, in r²SCAN, electronic permittivities over 5, in transition metals' compounds, were typically 16% too high (12 crystals), and static ones under 20 in those compounds were 13% off (10, mostly measured at room temperature)."}, "notes": ["In our tests on crystals that have gaps under 1.5 eV and no Pb or Bi, the electronic permittivity was up to 40% off.", "Our six compounds of Cu had electronic permittivities 15 to 38% too high.", "The indices and the reflectance, at normal incidence, hold well below the gap and above the vibrations, and the polarisability is by Clausius and Mossotti's relation. A single permittivity is a mean over directions, and the single index and the reflectance follow from the mean electronic permittivity. The principal indices are listed lowest first, and the birefringence is their spread.", "Tensors have x along a and y in the plane of a and b, and a Born tensor is that of the atom at its site's listed position, with a row for each direction of the field.", "The listed frequencies are harmonic, at Γ and transverse, with each degenerate set given once. Stability away from Γ wasn't calculated.", "The static permittivity is for a cell that keeps its shape, so it leaves out any part from a piezoelectric strain.", "The remaining notes are on the crystal's structure and ground state.", "r²SCAN+rVV10 puts Cu's and Ag's filled d levels too high, so such a compound's gap is typically 0.6 to 1.1 eV too narrow, and can close."], "caution": "Some of these results are doubtful; see the notes after them.", "values": {"static_permittivity": 11.1, "electronic_permittivity": 8.48, "ionic_permittivity": 2.59, "refractive_index": 2.91, "principal_refractive_indices": [2.895, 2.895, 2.946], "birefringence": 0.051, "reflectance_below_the_gap": 0.239, "electronic_polarisability_Å3_per_formula_unit": 30.0, "static_permittivity_tensor": [[10.7, 0, 0], [0, 10.7, 0], [0, 0, 11.8]], "electronic_permittivity_tensor": [[8.38, 0, 0], [0, 8.38, 0], [0, 0, 8.68]], "born_charges_e": [{"site": "Cu", "mean": 0.74, "tensor": [[0.8, 0.29, 0], [-0.29, 0.8, 0], [0, 0, 0.62]]}, {"site": "In", "mean": 2.91, "tensor": [[2.9, 0.74, 0], [-0.74, 2.9, 0], [0, 0, 2.93]]}, {"site": "Ge", "mean": 2.73, "tensor": [[2.54, -0.37, 0], [0.37, 2.54, 0], [0, 0, 3.12]]}, {"site": "Se", "mean": -1.6, "tensor": [[-1.92, -0.21, 0.67], [0.12, -1.2, 0.05], [0.82, -0.23, -1.67]]}], "infrared_active_frequencies_cm-1": [65, 79, 89, 129, 170, 176, 209, 224, 245, 272], "permittivity_that_each_adds": [0.34, 0.26, 0.1, 0.05, 0.05, 0.26, 0.72, 0.23, 0.24, 0.34], "other_optical_frequencies_cm-1": [135, 179, 200], "highest_polar_longitudinal_frequency_cm-1": 282}, "structure": {"cell": {"a": 5.744, "c": 10.655}, "sites": [["Cu", "2a", 0, 0, 0], ["In", "2b", 0, 0, 0.5], ["Ge", "2c", 0, 0.5, 0.25], ["Se", "8g", 0.2372, 0.232, 0.137]], "relaxed_in": "r²SCAN+rVV10", "starting_structure": "a calculated one from the Materials Project"}, "ground_state": {"method": "r²SCAN+rVV10", "program": "dft", "energy_above_hull_meV_per_atom": 0, "magnetic_order": "none"}, "notes_on_the_results": {"notes": ["The least direct gap is only 1.04 eV in r²SCAN+rVV10, whose gaps are usually too narrow, so the electronic permittivity and the figures that grow with it may be too large. In our tests r²SCAN's ε∞ was 7% above measurement in GaAs, but 29% in Cu₂O, whose band edge has d states.", "Of the 2.59 that the ions add to the mean permittivity, 0.72 comes from the vibration at 209 cm⁻¹ (kinetic energy 63% Se and 35% In), 0.34 from that at 65 cm⁻¹ (59% Se, 23% Cu and 15% In) and 0.34 from that at 272 cm⁻¹ (62% Ge and 38% Se). The polar vibrations' mean frequency, weighted by what each adds and taken over inverse squares, is 121 cm⁻¹.", "The lowest optical vibration's kinetic energy is 59% Se, 23% Cu and 15% In, and the highest one's 62% Ge and 38% Se."]}, "run_times": {"this_property": ["r²SCAN+rVV10 finite-difference Γ-point phonons with their ground state (7 atoms, 128 k-points): 55 s on 16 vCPUs (AMD EPYC).", "r²SCAN DFPT permittivity and Born charges with their ground state (7 atoms, 128 k-points, 9×9×9 k-mesh for the density and further k-points of its own for the field's response): 85 s on 16 vCPUs (AMD EPYC).", "Together these used 37 vCPU-minutes."]}}